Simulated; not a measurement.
{"formula": "Na2BiPaO6", "space_group": "R3", "property": "relaxed structure and formation energy", "method": {"name": "r²SCAN", "program": "dft", "known_error": "On compounds of Pa to Cm in our tests, with or without rVV10, it missed over 50 measured formation enthalpies by 0.07 to 0.08 eV per atom and 147 volumes by 2.2% on average. Its competing phases and elements may have used any of our builds. Put on one zero, their energies agreed within 0.13 meV per atom in nine of ten, but about one magnetic run in fifty ended in another state."}, "notes": ["The values with spin–orbit coupling rest on a further run, with no atom moved. All the others leave it out. With Pa to Cm we haven't tested the coupling's effect on the formation energy against measurement, and it can differ much between functionals and between programs.", "The hull is built from a list of measured and predicted phases of these elements, in the same method. Most of those were relaxed by a learned potential and then loosely by DFT, which in a few left the potential's cell as it was.", "In our tests the cohesive energies of Th to Cm missed by up to 1 eV per atom.", "Without spin–orbit coupling, which lowers free atoms of Tl, Pb, Bi and Po, the cohesive energy is too high.", "A label such as Na1 counts that element's sites, in the structure's order.", "The formation energy is relative to bcc Na, rhombohedral Bi, tetragonal Pa and O₂ molecules.", "Our list of phases has no other structure of this formula, so none was compared.", "Few compounds of Pa have been made, so a missing competing phase is likelier than usual.", "Protactinium has no stable isotope, so this crystal is radioactive.", "Where empty 5f levels set the gap, that in r²SCAN can be far narrower than a hybrid functional's, and we haven't tested it against measurement.", "With spin–orbit coupling a gap in r²SCAN is usually too narrow, so it needn't be nearer the real one than the gap without."], "values": {"formation_energy_eV_per_atom": -2.289, "energy_above_hull_meV_per_atom": 27, "cohesive_energy_eV_per_atom": 5.07, "band_gap_eV": 2.21, "gap_is_direct": false, "least_direct_gap_eV": 2.61, "density_g_per_cm3": 6.89, "volume_Å3_per_atom": 14.02, "magnetic_order": "none", "formation_energy_with_spin_orbit_eV_per_atom": -2.254, "band_gap_with_spin_orbit_eV": 2.09, "least_direct_gap_with_spin_orbit_eV": 2.44, "dimensions_of_bonding": 3, "is_polar": true, "nearest_neighbours_Å": {"Bi–O": 2.09, "Pa–O": 2.15, "Na–O": 2.37}, "neighbours": {"Na1": "6 O (3 at 2.37 and 3 at 2.67 Å)", "Na2": "6 O (3 at 2.37 and 3 at 2.66 Å)", "Bi": "6 O (3 at 2.09 and 3 at 2.12 Å) [BiO₆ octahedron, angles 87 to 94°]", "Pa": "6 O (3 at 2.15 and 3 at 2.18 Å) [PaO₆ octahedron, angles 87 to 94°]", "O1": "1 Bi at 2.09 Å, 1 Pa at 2.18 Å and 2 Na at 2.37 and 2.67 Å", "O2": "1 Bi at 2.12 Å, 1 Pa at 2.15 Å and 2 Na at 2.37 and 2.66 Å"}, "shortest_distances_of_other_pairs_Å": {"Na–Bi": 3.34, "Na–Pa": 3.34}, "lowest_mixture_of_other_formulas": [{"formula": "NaPa3O8", "space_group": "C2/m", "share_of_atoms": 0.4, "formation_energy_eV_per_atom": -3.708, "structure_is_from": "our own calculations"}, {"formula": "NaBiO3", "space_group": "R-3", "share_of_atoms": 0.333, "formation_energy_eV_per_atom": -1.276, "structure_is_from": "the Materials Project"}, {"formula": "Na3BiO4", "space_group": "P2/c", "share_of_atoms": 0.267, "formation_energy_eV_per_atom": -1.527, "structure_is_from": "the Materials Project"}], "energy_above_that_mixture_meV_per_atom": 27}, "structure": {"cell": {"a": 5.761, "c": 14.637}, "sites": [["Na", "3a", 0, 0, 0], ["Na", "3a", 0, 0, 0.4995], ["Bi", "3a", 0, 0, 0.7278], ["Pa", "3a", 0, 0, 0.2284], ["O", "9b", 0.0737, 0.3359, 0.8052], ["O", "9b", 0.0788, 0.7319, 0.3071]], "relaxed_in": "r²SCAN", "before_relaxation": {"source": "a calculated one from the Alexandria database", "space_group": "R3", "cell": {"a": 5.834, "c": 14.826}, "sites": [["Na", "3a", 0, 0, 0], ["Na", "3a", 0, 0, 0.4989], ["Bi", "3a", 0, 0, 0.729], ["Pa", "3a", 0, 0, 0.2292], ["O", "9b", 0.0764, 0.3388, 0.8074], ["O", "9b", 0.0786, 0.7361, 0.3079]]}}, "notes_on_the_results": {"notes": ["DFT reaches this structure both by itself and after a learned potential has taken the relaxation's first steps. No distortion of lower symmetry was looked for, except any that an order of spins or orbitals brings, so the crystal may be unstable against one.", "Through its 6 O, Na1 shares a face with 1 Pa, edges with 3 Bi, and corners with 6 Na (Na–O–Na 109 to 110°) and 3 Pa. Through its 6 O, Na2 shares a face with 1 Bi, edges with 3 Pa, and corners with 6 Na (Na–O–Na 109 to 110°) and 3 Bi. Through its 6 O, Bi shares a face with 1 Na, edges with 3 Na, and corners with 3 Na and 6 Pa. Through its 6 O, Pa shares a face with 1 Na, edges with 3 Na, and corners with 3 Na and 6 Bi.", "No moments survive from a start with parallel spins.", "The band gap is indirect, from the zone-boundary point k = (0.5, 0, 0.5) to the zone-boundary point k = (0, 0.5, 1). The least direct gap lies at a point near k = (0.37, −0.09, 1.45). Here k is in the reciprocal axes of the conventional cell."]}, "run_times": {"relaxation_and_ground_state": ["The learned potential PET-MAD, first guess at the structure, which DFT may not use (10 atoms): 13 s on 4 vCPUs (AMD EPYC).", "r²SCAN single point, 4 runs (10 atoms): from 9 s (50 k-points) to 31 s (320 k-points) on 4 vCPUs (Intel Xeon), summing to 80 s.", "r²SCAN relaxation, 2 runs (10 atoms): 19 s (50 k-points, 6 steps) and 30 s (4×4×4 k-mesh, 8 steps) on 4 vCPUs (Intel Xeon).", "r²SCAN single point with band energies, 3 runs (10 atoms, 4×4×4 k-mesh): from 11 s (bands at 15 k-points) to 34 s (bands at 81 k-points) on 4 vCPUs (Intel Xeon), summing to 63 s.", "r²SCAN+SOC single point with band energies (10 atoms, 50 k-points, bands at 11 k-points): 25 s on 4 vCPUs (Intel Xeon).", "r²SCAN+SOC single point with band energies (10 atoms, 50 k-points, with a search for the band edges over many further k-points): 14 s on 16 vCPUs (Intel Xeon).", "Together these used 19 vCPU-minutes."]}}